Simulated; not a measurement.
{"formula": "RbZnBe3F9", "space_group": "P-6c2", "property": "point defect", "of": {"defect": "Ba on Rb's site"}, "method": {"name": "r²SCAN supercell at one k-point, searched from several starting structures in PBEsol, corrected for its size, and set against HSE06's band edges", "program": "VASP 6.6.1, with our DFT code for the band edges and the permittivity, and pydefect 0.10.1 for the correction"}, "notes": ["Charges from +1 to −1 were calculated, in a supercell of 84 atoms whose images lie 9.7 Å apart. There, at one mean-value k-point, away from Γ, VASP relaxed ten defect structures with PBEsol, and then, with r²SCAN, the best at each charge that the defect held. A relaxation stops, often at its first step in the second functional, once it is predicted to gain under 4 meV more in the first or 8 meV in the second, and that gain is counted. One that runs out of steps may have up to 50 meV left. The size correction (after Kumagai and Oba) uses a static permittivity of 4.3 to 5.1 by axis.", "Only the nearest neighbours are listed, so longer bonds may be left out.", "The remaining notes are on the crystal's structure and ground state.", "The gap of a halide in r²SCAN is typically 25 to 35% too narrow, by our tests."], "caution": "Some of these results are doubtful; see the notes after them.", "structure": {"cell": {"a": 6.675, "c": 9.674}, "sites": [["Rb", "2a", 0, 0, 0], ["Zn", "2c", "1/3", "2/3", 0], ["Be", "6k", 0.4561, 0.0559, 0.25], ["F", "6k", 0.4249, 0.2766, 0.25], ["F", "12l", 0.0817, 0.4213, 0.1192]], "relaxed_in": "r²SCAN", "starting_structure": "a calculated one from the Materials Project"}, "values": {"stable_charges": null, "transition_levels": null, "formation_energy_with_fermi_level_at_valence_band_top_eV": null, "formation_energy_with_fermi_level_in_mid_gap_eV": null}, "ground_state": {"method": "r²SCAN", "program": "our DFT code", "energy_above_hull_meV_per_atom": 0, "magnetic_order": "none"}, "notes_on_the_results": {"notes": ["The band edges are HSE06's, by our DFT code, 8.8 eV apart. Aligned by the mean electrostatic potential, HSE06's valence-band top lies 1.43 eV below r²SCAN's, and its conduction-band bottom 0.39 eV above r²SCAN's, whose gap is 6.98 eV with the supercell's settings. Unless it is said below, a deep level stays put while those edges move, so its depth changes by that edge's shift.", "The defect's levels aren't settled, since at a charge of −1 the whole cell rearranged. Started from the same rearrangement, the perfect supercell gains nothing that matters in PBEsol, so the rearrangement is the defect's own, and reaches too far for this cell.", "The study goes on without counting those runs of the defect, so none of the numbers below is settled. As the Fermi level rises through the gap, the defect's charge goes from +1 to 0. (+1/0) lies 6.70 eV above the valence-band top and 2.10 eV below the conduction-band bottom: its electron traps itself on a single Zn (one with 6 F neighbours). That comes from the closed shell's own orbital, counted from the band edge, which avoids the self-interaction that spreads such a carrier. This level moves with that edge, so HSE06's shift is no part of its depth.", "At a charge of +1, it has 6 F at 2.69 to 2.73 Å, where Rb had 6 F at 2.83 Å. At a charge of 0 the defect has the trapped electron. 64% of its orbital is on one Zn, with 14% in all on two F nearby. The Zn's 6 bonds to F, of 1.99 to 2.08 Å, lengthen by between 0.12 and 0.68 Å.", "Formation energy, not settled: −0.24 eV with the Fermi level in mid-gap (−4.64 eV at the valence-band top and 2.06 eV at the conduction-band bottom), under the conditions of growth that favour the defect most, with chemical potentials, counted from the elements at 0 K, of −5.37 eV for Ba and −2.73 eV for Rb, in equilibrium with elemental Zn, solid BeF₂ from the Materials Project, solid ZnF₂ from the Materials Project and solid BaBeF₄ from the Materials Project. Where the energy is below zero, the defect would form until it had moved the Fermi level.", "At a charge of 0 the defect can capture a hole from the valence-band top, which frees 6.70 eV. Its luminescence isn't settled, since its levels aren't, so these numbers are only for information. The atoms then move, by 7.9 amu^½ Å in mass-weighted distance, and give 2.98 eV to phonons, so the emission peaks at 3.73 eV. Of that relaxation, 0.52 eV is the correction for the cell's size, mostly for the ions' polarisation beyond it. The motion and its forces are only those within the cell. By the forces that set off that motion, the phonons' mean energy is 45 meV, and so the Huang–Rhys factor is 66. That makes the band 0.86 eV wide at half its height in the cold, and 1.03 eV at 300 K. The two states' parabolas cross 1.2 eV up, which is the classical barrier to capture without light. Any error in HSE06's gap passes into these energies.", "At a charge of −1 at least one starting structure didn't settle, or rearranged the whole cell, and is left out. At a charge of −1 the extra electrons spread widely from each of the search's usual starting structures that settled in PBEsol, whose conduction band lies too low. So four distorted starting structures were relaxed again at a k-point where that band lies 0.73 eV higher. The lowest structure that kept those electrons localised is the best at that charge back at the usual k-point, but its distortion reaches too far for this cell. A DX centre isn't ruled out.", "These further numbers aren't settled. A state at a charge of −1 isn't counted, since the whole cell rearranged. If it is counted, then by r²SCAN's own states, at +1, 0 and −1, without the trapped one, (+1/−1) lies 1.24 eV below the conduction-band bottom."], "on_the_method": {"known_error": "Twenty donors' levels were 0.15 eV from measured ones on average, but the seven deeper than 0.1 eV were 0.4 off and the worst 1.4; formation energies were 0.5 eV off for Schottky and Frenkel pairs, nearly all in halides, and a like calculation of neutral oxygen vacancies was 0.8 eV off."}}, "run_times": {"this_property": ["Our DFT code, r²SCAN single point (28 atoms, 48 k-points): 18 s on 4 vCPUs (Intel Xeon).", "Our DFT code, HSE06 single point with band energies (28 atoms, 18 k-points, bands at 1 k-point): 59 s on 16 vCPUs (Intel Xeon).", "Our DFT code, r²SCAN single point with band energies (28 atoms, 75 k-points, bands at 4 k-points): 26 s on 4 vCPUs (Intel Xeon).", "Our DFT code, r²SCAN DFPT Γ-point phonons, permittivity and Born charges with their ground state (28 atoms, 48 k-points, further k-points of its own for the field's response): 1.8 min on 16 vCPUs (Intel Xeon).", "pydefect, finite-size charge corrections, 16 runs: 2 to 4 s each on 4 vCPUs, summing to 47 s.", "Its runs, timed or not, include those on the perfect crystal, and any on an element, but not those behind its hull of competing phases."]}}